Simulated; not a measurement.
{"formula": "Ca5Al2", "space_group": "R-3m", "property": "relaxed structure and formation energy", "method": {"name": "r²SCAN", "program": "dft", "known_error": "On alloys and other crystals with few anions or none in our tests, it missed measured formation enthalpies by 0.05 eV per atom and volumes by 1.5% on average. Its competing phases and elements may have used any of our builds. Put on one zero, their energies agreed within 0.13 meV per atom in nine of ten, but about one magnetic run in fifty ended in another state."}, "notes": ["The hull is built from a list of measured and predicted phases of these elements, in the same method. Most of those were relaxed by a learned potential and then loosely by DFT, which in a few left the potential's cell as it was.", "The states at the Fermi level are averaged over about 0.1 eV.", "A label such as Ca1 counts that element's sites, in the structure's order.", "The formation energy is relative to fcc Ca and fcc Al."], "structure": {"cell": {"a": 5.457, "c": 26.195}, "sites": [["Ca", "3a", 0, 0, 0], ["Ca", "6c", 0, 0, 0.1342], ["Ca", "6c", 0, 0, 0.3902], ["Al", "6c", 0, 0, 0.2588]], "relaxed_in": "r²SCAN", "before_relaxation": {"source": "a calculated one from the Open Quantum Materials Database", "space_group": "C2/c", "cell": {"a": 17.331, "b": 6.043, "c": 9.049, "beta": 99.43}, "sites": [["Ca", "4e", 0, 0.1559, 0.25], ["Ca", "8f", 0.0911, 0.3275, 0.93], ["Ca", "8f", 0.2128, 0.1351, 0.3229], ["Al", "8f", 0.1063, 0.1981, 0.589]]}}, "values": {"formation_energy_eV_per_atom": -0.164, "energy_above_hull_meV_per_atom": 26, "cohesive_energy_eV_per_atom": 2.68, "band_gap_eV": 0.0, "states_at_fermi_level_per_eV_per_atom": 0.27, "unenhanced_sommerfeld_coefficient_mJ_per_K2_per_mol_of_atoms": 0.64, "density_g_per_cm3": 1.88, "volume_Å3_per_atom": 32.17, "magnetic_order": "none", "dimensions_of_bonding": 3, "is_polar": false, "nearest_neighbours_Å": {"Ca–Al": 3.18, "Ca–Ca": 3.49}, "neighbours": {"Ca1": "8 Ca (6 at 3.49 and 2 at 3.52 Å) and 6 Al at 3.71 Å", "Ca2": "4 Al (1 at 3.26 and 3 at 3.52 Å) and 7 Ca (1 at 3.52, 3 at 3.58 and 3 at 3.75 Å)", "Ca3": "4 Al (3 at 3.18 and 1 at 3.44 Å) and 6 Ca (3 at 3.49 and 3 at 3.75 Å)", "Al": "11 Ca at 3.18 to 3.71 Å"}, "lowest_mixture_of_other_formulas": [{"formula": "Ca8Al3", "space_group": "P-1", "share_of_atoms": 0.954, "formation_energy_eV_per_atom": -0.185, "structure_is_from": "the Materials Project"}, {"formula": "Ca4Al5", "space_group": "P6_3/mmc", "share_of_atoms": 0.046, "formation_energy_eV_per_atom": -0.315, "structure_is_by_analogy": true}], "energy_above_that_mixture_meV_per_atom": 26}, "notes_on_the_results": {"notes": ["DFT reaches this structure both by itself and after a learned potential has taken the relaxation's first steps. No distortion of lower symmetry was looked for, except any that an order of spins or orbitals brings, so the crystal may be unstable against one.", "The crystal's relaxation began in space group C2/c with 14 atoms in the primitive cell, and ended within 0.03 Å of the higher symmetry of space group R-3m.", "Another structure of this formula, one from Alexandria in space group Ibam, lies 2 meV per atom below the crystal, which counts as a tie, and has nearly the same volume.", "No moments survive from a start with parallel spins.", "It has no gap, as the valence and conduction bands overlap, by at least 0.24 eV."]}, "run_times": {"relaxation_and_ground_state": ["The learned potential PET-MAD, first guess at the structure, which DFT may not use (14 atoms): 11 s on 4 vCPUs (Intel Xeon).", "r²SCAN single point, 7 runs: from 4 s (7 atoms, 196 k-points, light settings) to 43 s (14 atoms, 24 k-points, spin-polarised) on 4 vCPUs (Intel Xeon), summing to 2.1 min.", "r²SCAN single point, 2 runs (14 atoms): 8 s (225 k-points) and 8 s (80 k-points, spin-polarised, light settings) on 16 vCPUs (AMD EPYC).", "r²SCAN relaxation, 6 runs (14 atoms): from 10 s (96 k-points, 5 steps) to 2.5 min (80 k-points, spin-polarised, 8 steps) on 16 vCPUs, summing to 4.4 min.", "r²SCAN relaxation (7 atoms, 196 k-points, 3 steps): 7 s on 4 vCPUs (Intel Xeon).", "r²SCAN single point with band energies, 2 runs (7 atoms, 196 k-points): 16 s (bands at 8 k-points) and 25 s (bands at 98 k-points) on 4 vCPUs (Intel Xeon).", "r²SCAN single point with band energies (7 atoms, 196 k-points, bands at 397 k-points): 10 s on 16 vCPUs (Intel Xeon).", "Together these used 90 vCPU-minutes."]}}